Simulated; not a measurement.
{"formula": "CaCuZn2", "space_group": "Cmcm", "property": "plasma frequency and Fermi velocity", "method": {"name": "r²SCAN", "program": "The DFT code and BoltzTraP2 26.3.1", "known_error": "In our tests on 28 metals, its plasma frequencies missed the measured ones by 13% in the median and were mostly too high, most of all in the magnets Fe and FeSn, at 1.7 and 2.6 times the measured."}, "notes": ["BoltzTraP2 interpolated the bands from 1680 irreducible k-points. The sums over the Fermi surface are at 300 K, without spin–orbit coupling. The plasma frequency is Drude's, unscreened. All electrons are taken to have one mean free path λ, which isn't calculated. Correlations that make electrons heavier are left out."], "structure": {"cell": {"a": 4, "b": 10.201, "c": 7.222}, "sites": [["Ca", "4c", 0, 0.0515, 0.25], ["Cu", "4c", 0, 0.7723, 0.25], ["Zn", "8f", 0, 0.3337, 0.061]], "relaxed_in": "r²SCAN", "starting_structure": "a calculated one from the Alexandria database"}, "values": {"plasma_frequency_eV": 5.51, "rms_fermi_velocity_1e5_m_per_s": 7.26, "resistivity_times_mean_free_path_1e-16_ohm_m2": 12.9, "lowest_plasma_frequency_eV": 3.68, "highest_plasma_frequency_eV": 6.37, "resistivity_times_mean_free_path_along_best_axis_1e-16_ohm_m2": 10.1, "resistivity_times_mean_free_path_along_worst_axis_1e-16_ohm_m2": 25.3}, "ground_state": {"method": "r²SCAN", "program": "dft", "energy_above_hull_meV_per_atom": 22, "magnetic_order": "none"}, "notes_on_the_results": {"notes": ["The plasma frequency is 6.37 eV along c, 6.08 along a and 3.68 along b, with a root mean square of 5.51. On their own k-mesh, these sums have 0.41 states per eV and atom at the Fermi level.", "The resistivity times λ is 10.1 × 10⁻¹⁶ Ω m² along a, 10.6 along c and 25.3 along b, with a harmonic mean of 12.9."]}, "run_times": {"this_property": ["r²SCAN single point with band energies (8 atoms, 288 k-points, bands at 102 k-points): 16 s on 4 vCPUs (AMD EPYC).", "r²SCAN single point with band energies, 6 runs (8 atoms, 288 k-points): from 9 s (bands at 264 k-points) to 19 s (bands at 320 k-points) on 16 vCPUs (AMD EPYC), summing to 86 s.", "BoltzTraP2, band interpolation and Boltzmann transport, 4 runs (8 atoms, 6 bands): from 7 s (102 irreducible k-points) to 20 s (1,680 irreducible k-points) on 4 vCPUs (AMD EPYC), summing to 48 s.", "Together these used 27 vCPU-minutes."]}}